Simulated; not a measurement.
{"formula": "Pa2N2Po", "space_group": "I4/mmm", "property": "Bader charges", "method": {"name": "r²SCAN, with Bader's analysis of the density", "program": "our DFT code", "known_error": "In our tests on over 100 crystals, our DFT code's and VASP's mean charges of an element differed by 0.01 e in the median, and by about 0.3 e at most, in perchlorates, where our DFT code's match a calculation with all the electrons."}, "notes": ["A Bader charge is not an oxidation state: in a salt it's usually smaller, and in an alloy it also counts how the atoms share the space.", "Our own script averages the atoms' charges, and gives any maximum of the density on a bond between two like atoms of a non-metal or metalloid to those atoms.", "Electrons between the atoms, as in an electride, count as an atom's unless the density has a maximum there.", "The values leave out spin–orbit coupling.", "The remaining notes are on the crystal's structure and ground state.", "Nearly all the compounds of Po from which the hull is built are copies of like elements' compounds, so a missing competing phase is likelier than usual.", "Few compounds of Pa have been made, so a missing competing phase is likelier than usual.", "A partly filled 5f shell has several states in r²SCAN, and a calculation can end in one that is up to 0.1 eV per atom above the lowest, with another gap and another ranking of the magnetic orders. In our tests, r²SCAN's volumes for metals with moments on uranium, plutonium or americium ran from 6% too small to 15% too large.", "The ground state's moments on protactinium are the spins alone, without the orbital moments that spin–orbit coupling brings. The real moments on protactinium, and their order, may be quite different, and in many such metals they vanish.", "DFT can miss strong correlation in the 5f bands of protactinium, so the real states at the Fermi level may be quite different.", "r²SCAN can give a metal moments that are too large, or that the real one lacks, and can choose the wrong order."], "caution": "The crystal's structure or ground state is in some doubt; see the notes after the results.", "values": {"mean_charges_e": {"Pa": 2.16, "N": -1.63, "Po": -1.07}, "mean_basin_volumes_Å3": {"Pa": 20.0, "N": 12.8, "Po": 36.6}}, "structure": {"cell": {"a": 3.984, "c": 12.865}, "sites": [["Pa", "4e", 0, 0, 0.34], ["N", "4d", 0, 0.5, 0.25], ["Po", "2a", 0, 0, 0]], "relaxed_in": "r²SCAN", "starting_structure": "a calculated one, made by putting other elements into a structure from the Materials Project or the Crystallography Open Database, with its cell estimated from like compounds, by learned potentials and a fit to DFT's volumes"}, "ground_state": {"method": "r²SCAN", "program": "our DFT code", "energy_above_hull_meV_per_atom": 0, "magnetic_order": "ferromagnetic", "kind_of_order_is_decided_in_this_method": false}, "notes_on_the_results": {"notes": ["The remaining notes are on the crystal's structure and ground state.", "The magnetic order is undecided, since the lowest states are too close to rank with confidence.", "Spin–orbit coupling takes the ground state's density of states at the Fermi level from 0.83 to 1.10 per eV per atom. So large a change may come from a sharp peak, and is then unreliable."]}, "run_times": {"this_property": ["Our DFT code, r²SCAN single point with Bader charges (5 atoms, 972 k-points, spin-polarised): 39 s on 4 vCPUs (AMD EPYC)."]}}